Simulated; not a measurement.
{"formula": "BaTiO3", "space_group": "P4mm", "property": "the gap's shift by zero-point motion and by warming, and its slope", "method": {"name": "the gap with temperature, starting from the crystal as relaxed in r²SCAN", "program": "VASP 6.6.1; our DFT code; the learned potential PET-OMAD; the learned potential PET-MAD", "settings": {"functional": "r2SCAN"}, "run_in": "r²SCAN", "in_general": "Second-order perturbation theory (Allen, Heine and Cardona, non-adiabatic) shifts the ground state's band edges by PBEsol's or r²SCAN's harmonic phonons, corrected for long polar waves. Thermal expansion comes from a learned potential, which relaxes the crystal itself, and its effect from the ground state's method. Anharmonicity, spin–orbit coupling and excitons are omitted. PBE's zero-point shifts mostly lie within 25% of measured ones (Miglio and others, 2020), and slopes are usually too gentle. A run that names no functional takes r²SCAN where the tool allows that for the crystal, and otherwise PBEsol. In our tests on 15 crystals, r²SCAN's zero-point shifts were 40% over measured ones at the median. PBEsol's shifts are ABINIT's or Quantum ESPRESSO 7.5's, with our own pseudopotentials. r²SCAN's are VASP's, from displaced supercells. Our scripts join the sums and work out α, the expansion, supercells' force constants and, outside ABINIT, the longest waves."}, "values": {"zero-point_shift_of_the_gap_with_r²SCAN's_phonons_in_meV": null, "shift_of_the_gap_at_300_K_from_the_static_crystal's_with_r²SCAN's_phonons_in_meV": null, "change_of_the_gap_with_temperature_near_300_K_with_r²SCAN's_phonons_in_meV/K": null, "change_of_the_gap_with_temperature_near_300_K_at_a_fixed_lattice_with_r²SCAN's_phonons_in_meV/K": null, "zero-point_shift_of_the_gap_at_a_fixed_lattice_with_r²SCAN's_phonons_in_meV": null, "shift_of_the_gap_at_300_K_at_a_fixed_lattice_with_r²SCAN's_phonons_in_meV": null, "band_gap_at_300_K_with_r²SCAN's_phonons_in_eV": null, "Fröhlich_coupling_α_of_the_more_strongly_coupled_carrier_with_r²SCAN's_phonons": null}, "structure": {"cell": {"a": 3.972, "c": 4.113}, "sites": [["Ba", "1a", 0, 0, 0], ["Ti", "1b", 0.5, 0.5, 0.4819], ["O", "1b", 0.5, 0.5, 0.0391], ["O", "2c", 0.5, 0, 0.5221]], "relaxed_in": "r²SCAN", "starting_structure": "a measured one from the Crystallography Open Database"}, "notes_on_the_results": {"notes": ["The gap with temperature, by the non-adiabatic theory of Allen, Heine and Cardona in VASP, with r²SCAN's electrons and harmonic phonons in the ground state's own cell: no result. In r²SCAN it has an imaginary phonon, of 5i meV, away from Γ, so there are no harmonic vibrations to average over. So soft a mode depends on the functional and the meshes, and needn't mean that the crystal distorts. That phonon's wave vector is (0, 0, 0.5), in the reciprocal axes of the printed cell."]}, "run_times": {"this_calculation": ["Our DFT code, r²SCAN single point (5 atoms, 250 k-points): 3 s on 4 vCPUs (AMD EPYC).", "Our DFT code, r²SCAN DFPT permittivity and Born charges with their ground state (5 atoms, 250 k-points, 360-point k-mesh for the field's response in a reduced basis): 79 s on 4 vCPUs (AMD EPYC).", "The learned potential PET-OMAD, relaxation, and quasi-harmonic phonons in supercells (5-atom unit cell): 49 s on 4 vCPUs (Intel Xeon).", "The learned potential PET-MAD, relaxation, and quasi-harmonic phonons in supercells (5-atom unit cell): 81 s on 4 vCPUs (Intel Xeon)."]}}